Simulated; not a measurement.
{"property": "binding energies and charge levels of a defect pair", "host": "Hf₀.₅Zr₀.₅O₂ in hafnia's polar orthorhombic form, with Hf and Zr in alternate (001) planes", "formula": "HfZrO4", "space_group": "Pc", "defect": "Al on a site of Zr next to Y on a site of Zr", "symbol": "Al_Zr–Y_Zr", "method": "The defects' values and the gaps are calculated by DFT, and not measured. The main ones are the hybrid HSE06's, with PBE0's and r²SCAN's beside them where those were obtained. The program is the DFT code, a plane-wave PAW code, at 420 eV, with one mean-value k-point in each supercell. In every functional the cell is held at r²SCAN's lattice, and the host's sites and the distances between them are r²SCAN's. At each charge r²SCAN relaxed many starts in the small cell (sites, bonds made or broken, spins and random moves), and the best of those in the main cell. HSE06 then relaxed the best few at the charges that might be stable, with further starts where a carrier might settle on one atom. PBE0, whose gap is wider, relaxed HSE06's lowest states again. Charged cells have Kumagai and Oba's correction (Phys. Rev. B 89, 195205), by our own code, with the static permittivity. Band edges are the perfect crystal's in the same functional, a hybrid's from a coarse mesh plus r²SCAN's change to a fine one, and they aren't shifted to the measured gap. As a check of the size, r²SCAN's lowest structures were relaxed again in the large cell. There is no spin–orbit coupling, dispersion term or vibrational energy. Each run's spin is collinear and fixed. Open shells with no net spin were tried only on dangling bonds in a covalent crystal, or where some moments had turned over by themselves. Holes on separate anions were mostly tried only with parallel spins, so their net spin is undecided.", "known_error": "Against 60 measured levels of pairs, most of them in Si and none a deep one in an oxide, this method's HSE06 missed by 0.09 eV on average and by at most 0.42, so close levels or spins may be in the wrong order, and 14 of the 60 came out metastable or at or beyond a band's edge. Against 18 measured binding energies HSE06 missed by 0.21 eV on average and by at most 0.74, nearly always binding too strongly. Other functionals' values weren't checked against measurements. Levels in wide-gap oxides and nitrides are probably less sure, since they move with the share of exact exchange. The large cell moved about 95% of r²SCAN's levels and bindings by 0.09 eV or less, though it tends to move a layered host's further. Searching 61 defects again, with three times the random moves, found a lower state in HSE06 for 5 of them, by 0.2 to 0.5 eV, and at 7 of 183 stable charges.", "definitions": "The two parts are nearest neighbours of their kinds of site, and an interstitial lies beside its partner or on an atom beside it. A binding energy is the separate parts' energy less the pair's, so it's positive where they attract. At a fixed charge the parts share it in the cheapest way that their counted states allow, which may leave a hole (h⁺) or an electron (e⁻) to the crystal. At a given Fermi level each has its own stable charge, and electrons come and go at that level. A neutral defect is the lowest of its neutral state and its charged ones with their carriers given to the crystal, at the band's edge or self-trapped. Each charge has the lowest sites, shape and spin that were found for it, so a level may join states on unlike sites. Levels are thermodynamic. Stable charges, structures and unlabelled values are HSE06's. A level at or just beyond an edge is of a localised state, and may lie inside the real gap, above all where HSE06's is too narrow. Another functional's values are for the same charges, from its own valence band, and may lie outside its own gap. They're left out where no such state was obtained in it, or its lowest isn't counted. A state isn't counted if a carrier has over 30% of its weight spread on the far half of the atoms, so shallow, hydrogen-like levels are missing, and such a donor or acceptor shows as charged across the gap. Nor is one in which the host breaks down at an extreme charge, by joining its anions with more holes than the parts bring or by further atoms leaving their sites, though most that have a milder charge's shape do count, as do most pairs with v_O at +2. Such states weren't searched in full. A state's energy is its cell's less the perfect cell's, with its electrons exchanged at the valence band's top and no reservoir for its atoms. Its nearest atoms are in Å from its middle. An atom's moment is the spin in its share of the cell, which can be a neighbour's dangling bond's. A small v is a vacancy.", "notes_with_values_in_HSE06_unless_they_name_another_method": ["At charges of +5 and above the search is much less sure in this polar host. In HSE06, like defects in polar HfO₂ and Hf₀.₅Zr₀.₅O₂ differed there by up to 2 eV.", "Some of these results are doubtful; see the notes after them."], "band_gap_eV": {"HSE06": 5.58, "PBE0": 6.35, "r2SCAN": 4.47}, "binding_energies": {"at_fixed_charge": [{"reaction": "Al_Zr(+1) + Y_Zr(0) → Al_Zr–Y_Zr(+1)", "doubt": "Undecided, since in HSE06 it would move by -1.0 eV with the rearranged states that aren't counted.", "binding_eV": {"HSE06": 1.27, "PBE0": 1.27, "r2SCAN": 0.8}}, {"reaction": "Al_Zr(0) + Y_Zr(0) → Al_Zr–Y_Zr(0)", "doubt": "Undecided, since in HSE06 it would move by -1.0 eV with the rearranged states that aren't counted.", "binding_eV": {"HSE06": 1.28, "PBE0": 1.28, "r2SCAN": 0.76, "r2SCAN_in_the_large_cell": 0.78}}, {"reaction": "Al_Zr(-1) + Y_Zr(-1) → Al_Zr–Y_Zr(-2)", "binding_eV": {"HSE06": -0.04, "PBE0": -0.04, "r2SCAN": -0.03, "r2SCAN_in_the_large_cell": -0.04}}], "by_fermi_level_in_HSE06": [{"fermi_level": "the host's own trapped hole's", "reaction": "Al_Zr(+1) + Y_Zr(+1) + e⁻ → Al_Zr–Y_Zr(+1)", "doubt": "Undecided, since in HSE06 it would move by -0.7 eV with the rearranged states that aren't counted.", "binding_eV": {"HSE06": 1.19}}, {"fermi_level": "mid-gap", "reaction": "Al_Zr(-1) + Y_Zr(-1) → Al_Zr–Y_Zr(-2)", "binding_eV": {"HSE06": -0.04}}, {"fermi_level": "the conduction band's bottom", "reaction": "Al_Zr(-1) + Y_Zr(-1) → Al_Zr–Y_Zr(-2)", "binding_eV": {"HSE06": -0.04}}], "between_neutral_defects_in_HSE06": {"binding_eV": {"HSE06": 1.28}, "with_their_carriers_in_the_crystal": []}}, "stable_charges_in_HSE06": [1, 0, -2], "charge_transition_levels": [{"transition": "(+1/0)", "above_valence_band_eV": {"HSE06": 0.51, "PBE0": 0.9, "r2SCAN": -0.06}, "below_conduction_band_in_HSE06_eV": 5.07}, {"transition": "(0/-2)", "above_valence_band_eV": {"HSE06": 1.46, "PBE0": 1.84, "r2SCAN": 0.58, "r2SCAN_in_the_large_cell": 0.6}, "below_conduction_band_in_HSE06_eV": 4.13}], "levels_of_metastable_charges_between": [{"transition": "(0/-1)", "above_valence_band_eV": {"HSE06": 1.68, "r2SCAN": 0.61}, "below_conduction_band_in_HSE06_eV": 3.9}, {"transition": "(-1/-2)", "above_valence_band_eV": {"HSE06": 1.23, "r2SCAN": 0.56}, "below_conduction_band_in_HSE06_eV": 4.35}], "parts_alone": {"Al_Zr": {"stable_charges_in_HSE06": [1, 0, -1], "charge_transition_levels": [{"transition": "(+1/0)", "above_valence_band_eV": {"HSE06": 0.52, "PBE0": 0.9, "r2SCAN": -0.1, "r2SCAN_in_the_large_cell": -0.11}, "below_conduction_band_in_HSE06_eV": 5.06}, {"transition": "(0/-1)", "above_valence_band_eV": {"HSE06": 1.02, "PBE0": 1.4, "r2SCAN": 0.35, "r2SCAN_in_the_large_cell": 0.35}, "below_conduction_band_in_HSE06_eV": 4.56}]}, "Y_Zr": {"stable_charges_in_HSE06": [1, 0, -1], "charge_transition_levels": [{"transition": "(+1/0)", "above_valence_band_eV": {"HSE06": 0.42, "PBE0": 0.8, "r2SCAN": -0.14, "r2SCAN_in_the_large_cell": -0.11}, "below_conduction_band_in_HSE06_eV": 5.16}, {"transition": "(0/-1)", "above_valence_band_eV": {"HSE06": 0.58, "PBE0": 0.96, "r2SCAN": 0.02, "r2SCAN_in_the_large_cell": 0.03}, "below_conduction_band_in_HSE06_eV": 5.0}]}}, "states": [{"method": "HSE06", "charge": 1, "stable_for_fermi_levels_eV": [0.0, 0.51], "net_spin_μB": 1, "structure": "One Al lies 0.47 Å from a 7-fold site of Zr, with 6 O at 1.83 to 2.20 Å. One Y lies on a 7-fold site of Zr, with 7 O at 2.20 to 2.38 Å. Those two atoms are 3.85 Å apart. Of the host's other atoms, these have drawn together: O–O from 2.73 to 1.46 Å. Of the host's other atoms, these have drawn apart: Zr–O from 2.16 to 3.28 Å. Its largest moments, in μB, are 0.80 on O.", "energy_eV": {"HSE06": 3989.441}, "of_which_Kumagai_Oba_correction_eV": -0.099, "nearest_atoms": ["Al 1.22 1.48 0.16", "Y -1.22 -1.48 -0.16", "O 2.67 2.26 0.96", "O 0.11 2.63 1.12", "O 1.45 0.06 -1.05", "O 0.80 0.30 1.57", "O 0.43 2.54 -1.34", "O 0.27 -2.43 1.14", "O -0.01 0.14 -1.09", "O -2.96 -0.34 -1.02", "O -2.36 -2.87 -1.52", "O -1.83 -0.41 1.74", "O -2.47 -2.88 1.14", "O 0.44 -2.52 -1.51", "O 3.16 2.46 -1.61", "O -1.83 -5.40 1.61"], "next_state_found": {"method": "HSE06", "higher_by_eV": {"HSE06": 0.05}, "net_spin_μB": 1, "structure": "One Al lies 0.48 Å from a 7-fold site of Zr, with 6 O at 1.83 to 2.23 Å. One Y lies on a 7-fold site of Zr, with 7 O at 2.13 to 2.99 Å. Those two atoms are 4.13 Å apart. Of the host's other atoms, these have drawn together: O–O from 2.73 to 1.46 Å. Its largest moments, in μB, are 0.78 on O."}}, {"method": "HSE06", "charge": 0, "stable_for_fermi_levels_eV": [0.51, 1.46], "net_spin_μB": 0, "structure": "One Al lies 0.45 Å from a 7-fold site of Zr, with 6 O at 1.83 to 2.18 Å. One Y lies on a 7-fold site of Zr, with 7 O at 2.19 to 2.38 Å. Those two atoms are 3.85 Å apart. Of the host's other atoms, these have drawn together: O–O from 2.73 to 1.46 Å. Of the host's other atoms, these have drawn apart: Zr–O from 2.16 to 3.28 Å.", "energy_eV": {"HSE06": 3989.956}, "of_which_Kumagai_Oba_correction_eV": 0, "nearest_atoms": ["Al 1.22 1.48 0.14", "Y -1.22 -1.48 -0.14", "O 2.66 2.25 0.97", "O 0.12 2.62 1.12", "O 1.45 0.05 -1.05", "O 0.79 0.27 1.56", "O 0.44 2.56 -1.36", "O -0.01 0.15 -1.08", "O 0.23 -2.49 1.15", "O -2.35 -2.87 -1.51", "O -2.97 -0.35 -1.00", "O -1.84 -0.39 1.74", "O -2.52 -2.84 1.13", "O 0.44 -2.52 -1.50", "O 3.15 2.42 -1.58"], "next_state_found": {"method": "HSE06", "higher_by_eV": {"HSE06": 0.02}, "net_spin_μB": 0, "structure": "One Al lies 0.47 Å from a 7-fold site of Zr, with 6 O at 1.83 to 2.23 Å. One Y lies on a 7-fold site of Zr, with 7 O at 2.13 to 2.98 Å. Those two atoms are 4.14 Å apart. Of the host's other atoms, these have drawn together: O–O from 2.73 to 1.47 Å."}}, {"method": "HSE06", "charge": -1, "stable_for_fermi_levels_eV": null, "net_spin_μB": 1, "structure": "One Al lies 0.36 Å from a 7-fold site of Zr, with 6 O at 1.91 to 2.01 Å. One Y lies on a 7-fold site of Zr, with 8 O at 2.14 to 3.04 Å. Those two atoms are 3.97 Å apart. Its largest moments, in μB, are 0.73 on O and 0.23 on O.", "energy_eV": {"HSE06": 3991.64}, "of_which_Kumagai_Oba_correction_eV": 0.224}, {"method": "HSE06", "charge": -2, "stable_for_fermi_levels_eV": [1.46, 5.58], "net_spin_μB": 0, "structure": "One Al lies 0.30 Å from a 7-fold site of Zr, with 6 O at 1.91 to 2.06 Å. One Y lies on a 7-fold site of Zr, with 8 O at 2.15 to 3.04 Å. Those two atoms are 3.45 Å apart.", "energy_eV": {"HSE06": 3992.871}, "of_which_Kumagai_Oba_correction_eV": 0.579, "nearest_atoms": ["Al 1.18 -1.25 0.07", "Y -1.18 1.25 -0.07", "O 0.80 -2.20 1.68", "O 2.19 -2.65 -0.78", "O -0.40 -2.13 -0.76", "O 0.55 0.03 -1.35", "O 0.19 0.09 1.20", "O 2.70 -0.22 1.01", "O -0.33 3.02 -0.94", "O -1.86 2.27 1.84", "O -2.34 -0.17 -1.41", "O -3.08 2.29 -0.89", "O -2.55 -0.16 1.23", "O 3.19 0.09 -1.55"], "next_state_found": {"method": "HSE06", "higher_by_eV": {"HSE06": 0.04}, "net_spin_μB": 0, "structure": "One Al lies on a 7-fold site of Zr, with 6 O at 1.87 to 2.10 Å. One Y lies on a 7-fold site of Zr, with 8 O at 2.14 to 3.07 Å. Those two atoms are 3.75 Å apart."}}], "search": {"charges_tried": [-4, -3, -2, -1, 0, 1, 2], "r2SCAN_relaxations_in_the_small_cell": 363, "r2SCAN_relaxations_in_the_main_cell": 39, "HSE06_relaxations": 35}, "host_crystal": {"lattice": "relaxed in r²SCAN", "primitive_cell_Å": ["0.0000 5.0513 0.0000", "-0.0078 0.0000 5.0786", "5.2656 0.0000 -0.0080"], "atoms_Å": ["Hf 0.1747 1.1744 0.0010", "Zr 5.1052 3.8692 2.5347", "Zr 2.4724 1.1821 2.5387", "Hf 2.8075 3.8769 -0.0031", "O 0.6838 2.1651 1.8207", "O 4.5383 2.8609 4.3656", "O 1.9054 2.1904 4.3696", "O 3.3166 2.8862 1.8166", "O 1.2180 4.8622 3.8199", "O 4.0558 0.1906 1.2611", "O 1.4230 4.8608 1.2651", "O 3.8508 0.1891 3.8159"], "static_permittivity_in_r2SCAN_xx_yy_zz": [20.5, 25.8, 24.5], "supercells": {"small": {"atoms": 96, "nearest_image_Å": 10.5}, "main": {"atoms": 144, "nearest_image_Å": 12.5, "matrix": [[-2, 1, -1], [1, -2, -1], [-1, -2, 1]], "k_point": [0.188, 0.187, -0.25]}, "large": {"atoms": 312, "nearest_image_Å": 16}}}, "notes_on_the_results": {"notes_with_values_in_HSE06_unless_they_name_another_method": ["Al_Zr–Y_Zr(+1) has more bonds between the host's anions than at -2, so its further holes may be held by the rearranged host as much as by the defect.", "Al_Zr–Y_Zr(+1) has a state in which atoms of the host have joined or left their sites to take the further holes, which isn't counted. It would lie under the less positive charges for a Fermi level below 0.77 eV. The state that is given lies 0.26 eV above it.", "Al_Zr–Y_Zr(+2) has a state in which atoms of the host have joined or left their sites to take the further holes, which isn't counted. It would lie under the less positive charges for a Fermi level below 1.23 eV.", "As the cell gives it, Al_Zr would also take the charge -5 within 0.5 eV of the conduction band. That isn't counted, as those electrons may be the host's own, and so may those of any level as near to that band.", "Al_Zr(+1) has a state in which atoms of the host have joined or left their sites to take the further holes, which isn't counted. It would lie under the less positive charges for a Fermi level below 1.30 eV. The state that is given lies 1.07 eV above it.", "Al_Zr(+2) has a state in which atoms of the host have joined or left their sites to take the further holes, which isn't counted. It would lie under the less positive charges for a Fermi level below 1.14 eV.", "Y_Zr(+1) has a state in which atoms of the host have joined or left their sites to take the further holes, which isn't counted. It would lie under the less positive charges for a Fermi level below 0.84 eV. The state that is given lies 0.67 eV above it.", "Y_Zr(+2) has a state in which atoms of the host have joined or left their sites to take the further holes, which isn't counted. It would lie under the less positive charges for a Fermi level below 0.69 eV.", "In HSE06 the host traps a hole by itself, 0.34 eV from the band's edge, so a further one that a defect holds no more than 0.05 eV deeper isn't counted."]}, "run_times": ["search of many r²SCAN relaxations, four at a time, in the small cell, 9 runs (96 atoms): 1,625 to 3,316 s each on 16 vCPUs (AMD EPYC, Intel Xeon).", "r²SCAN relaxation, in the main cell, 40 runs: 48 to 525 s each on 8 vCPUs (AMD EPYC).", "HSE06 band edges, in the primitive cell (12 atoms): 27 s on 32 vCPUs (AMD EPYC).", "r²SCAN band edges, in the primitive cell, 2 runs (12 atoms): 9 to 48 s each on 32 vCPUs (AMD EPYC).", "HSE06 relaxation, in the main cell, 36 runs: 7 to 33 s each on one H100.", "r²SCAN relaxation, in the large cell: 78 s on 32 vCPUs (AMD EPYC).", "r²SCAN relaxation, in the large cell, 4 runs: 7 to 19 s each on one H100.", "PBE0 relaxation, in the main cell, 5 runs: 6 to 11 s each on one H100.", "PBE0 band edges, in the primitive cell (12 atoms): 24 s on 32 vCPUs (AMD EPYC)."]}